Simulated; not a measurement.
{"formula": "CdRuTeO6", "space_group": "P-31c", "property": "Mössbauer parameters", "of": {"nucleus": "99Ru"}, "method": {"name": "r²SCAN", "program": "dft", "known_error": "In our tests its isomer shifts missed 11 measured ones by 0.06 mm/s on average, of a range of 1.9."}, "notes": ["The parameters are for atoms at rest. Velocities are for the γ ray of 89.4 keV. The coupling is eQVzz, for the excited level's tabulated quadrupole moment Q of +231 mb (Stone, IAEA, INDC(NDS)-0833, 2021).", "The hyperfine field rests on the calculated magnetic order, leaves out its orbital and dipolar parts, which can be as large, and isn't given as a value. In our tests on two oxides, with parallel spins, it was 0.9 and 2.9 times the measured one.", "The isomer shift is against Ru metal, from the density at the nucleus by a straight line that is fitted to the measured shifts of 11 sites. Four of those are complex ions, which we calculated in salts of our own choice. We haven't compared this nucleus's calculated couplings with measured ones.", "Spin–orbit coupling is left out, which can move the gradients at and beside Te. In our tests it moved some heavy elements' by next to nothing, and Bi's in Bi₂Se₃ by over half.", "The gradients are those of the magnetic state, whose order, uneven filling of the orbitals or slight distortion can give a site a gradient or an asymmetry that the structure's symmetry forbids.", "The gradient at Ru depends on how its open d shell is filled, which spin–orbit coupling, left out here, can change. In our tests on four salts of Fe with nearly degenerate d orbitals, the splittings were mostly 1.6 to 3 times too large.", "The remaining notes are on the crystal's structure and ground state.", "The magnetic orders were compared without spin–orbit coupling, which is strong on Ru, and can change which is lowest.", "r²SCAN can choose the wrong magnetic order, or give one to a crystal that really has none."], "caution": "The crystal's structure or ground state is in some doubt; see the notes after the results.", "values": {"sites": {"Ru": {"isomer_shift_mm_per_s": -0.22, "quadrupole_coupling_mm_per_s": 1.11, "Vzz_1e21_V_per_m2": 14.3, "asymmetry": 0.03, "Vzz_axis": "towards a neighbouring O", "contact_hyperfine_field_T": null}}}, "structure": {"cell": {"a": 5.208, "c": 9.578}, "sites": [["Cd", "2b", 0, 0, 0], ["Ru", "2c", "1/3", "2/3", 0.25], ["Te", "2d", "2/3", "1/3", 0.25], ["O", "12i", 0.0054, 0.3674, 0.6394]], "relaxed_in": "r²SCAN", "starting_structure": "a calculated one from the Alexandria database"}, "ground_state": {"method": "r²SCAN", "program": "dft", "energy_above_hull_meV_per_atom": 14, "magnetic_order": "antiferromagnetic"}, "notes_on_the_results": {"notes": ["At Ru the calculation gives a contact hyperfine field of size 35.1 T.", "By Löwdin's projections, Ru's d orbitals hold 6.15 electrons, and dxy + dx²−y² − (dxz + dyz)/2 − dz² is +0.49, with z along the axis of Vzz. These counts move charge from anions to cations, so they compare only between sites with like neighbours, and to about 0.03 electron. A positive imbalance makes Vzz more positive, but uneven p orbitals, which aren't counted, often outweigh it.", "The remaining notes are on the crystal's structure and ground state.", "A distortion to a lower symmetry strains the crystal by up to 1.1% and shifts atoms by up to 0.04 Å, which is averaged out in the structure that is given.", "Without a U, the gap in r²SCAN of a compound with moments on an open d shell can be several times too narrow."]}, "run_times": {"this_property": ["r²SCAN single point with electric field gradients (36 atoms, 112 k-points, spin-polarised): 98 s on 16 vCPUs (AMD EPYC).", "r²SCAN single point (36 atoms, 112 k-points, spin-polarised): 5.9 min on 16 vCPUs (Intel Xeon).", "Together these used 2.0 vCPU-hours."]}}